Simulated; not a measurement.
{"formula": "C12H10Cl2N2", "space_group": "P-1", "property": "band gap under pressure", "method": {"name": "r²SCAN+rVV10, from cells of slightly less and more volume with the shape and atoms relaxed, at 0 K", "program": "dft", "known_error": "In our tests of r²SCAN on nine mostly stiff crystals without moments, the gap's dE/d ln V was on average 1.0 eV from the measured one and its dE/dP 7 meV per GPa, though a soft crystal's error per GPa can be many times that."}, "notes": ["Its molecules, chains or layers are only weakly bound to one another, so the modulus, and any slope per GPa, is rough.", "The remaining notes are on the crystal's structure and ground state.", "In a crystal of molecules, the gap in r²SCAN+rVV10 was typically 35 to 45% narrower than by G₀W₀ in our tests."], "caution": "Some of these results are doubtful; see the notes after them.", "structure": {"cell": {"a": 6.16, "b": 7.24, "c": 11.72, "alpha": 84.9, "beta": 82.05, "gamma": 84.97}, "sites": [["C", "2i", 0.0151, 0.2585, 0.0667], ["C", "2i", 0.0185, 0.149, 0.1836], ["C", "2i", 0.179, 0.8029, 0.7312], ["C", "2i", 0.2056, 0.7505, 0.9764], ["C", "2i", 0.2776, 0.3285, 0.4987], ["C", "2i", 0.2906, 0.2919, 0.6145], ["C", "2i", 0.3339, 0.842, 0.4249], ["C", "2i", 0.3429, 0.8021, 0.5441], ["C", "2i", 0.376, 0.7131, 0.7694], ["C", "2i", 0.3879, 0.657, 0.8949], ["C", "2i", 0.4612, 0.285, 0.4176], ["C", "2i", 0.4865, 0.2067, 0.6528], ["H", "2i", 0.0424, 0.4039, 0.0751], ["H", "2i", 0.0236, -0.0003, 0.1726], ["H", "2i", 0.1495, 0.2051, 0.0042], ["H", "2i", 0.1646, 0.1704, 0.2227], ["H", "2i", 0.1285, 0.3905, 0.4675], ["H", "2i", 0.1846, 0.9112, 0.397], ["H", "2i", 0.2058, 0.6836, 0.0637], ["H", "2i", 0.236, 0.8965, 0.981], ["H", "2i", 0.3775, 0.5058, 0.9063], ["H", "2i", 0.4485, 0.3187, 0.0862], ["N", "2i", 0.1643, 0.8464, 0.621], ["N", "2i", 0.4483, 0.3282, 0.3037], ["Cl", "2i", 0.0647, 0.3517, 0.7125], ["Cl", "2i", 0.5, 0.1631, 0.7992]], "relaxed_in": "r²SCAN+rVV10", "starting_structure": "a measured one from the Crystallography Open Database"}, "values": {"gap_slope_with_pressure_meV_per_GPa": -72.9, "gap_slope_with_log_volume_eV": 0.9, "least_direct_gap_slope_with_log_volume_eV": 0.84, "hydrostatic_bulk_modulus_GPa": 12.4}, "ground_state": {"method": "r²SCAN+rVV10", "program": "dft", "energy_above_hull_meV_per_atom": 288, "band_gap_eV": 2.67, "magnetic_order": "none"}, "notes_on_the_results": {"notes": ["With 2% less and more volume (steps of 0.02 in ln V), and the shape and atoms relaxed, the pressure changes by +0.27 and −0.22 GPa, which is a bulk modulus of 12.4 GPa. Each 1% of volume changes a by 0.51%, b by 0.40% and c by 0.11%, and the angles too.", "The r²SCAN+rVV10 gap changes by −19 meV when squeezed and by +17 meV when stretched, so dE/d ln V is 0.90 eV and dE/dP is −72.9 meV per GPa.", "The least direct gap changes by −17 meV when squeezed and by +17 meV when stretched, so its dE/d ln V is 0.84 eV and its dE/dP is −68.2 meV per GPa.", "A slope of under 1 eV in the volume is within the method's error, so even its sign is unsure.", "The remaining notes are on the crystal's structure and ground state.", "Its volume ends 5% smaller than in the measured structure from which it began. The calculation leaves out thermal and zero-point expansion."]}, "run_times": {"this_property": ["r²SCAN+rVV10 relaxation in a fixed cell, 11 runs (52 atoms, 80 k-points): from 35 s (4 steps) to 2.1 min (7 steps) on 16 vCPUs (Intel Xeon), summing to 14 min.", "r²SCAN+rVV10 single point with band energies, 3 runs (52 atoms, 24 k-points, bands at 37 k-points): 10 to 24 s each on 16 vCPUs (Intel Xeon), summing to 56 s.", "Together these used 4.1 vCPU-hours."]}}